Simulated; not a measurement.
{"formula": "Pt2Cu5Al", "space_group": "Pbam", "property": "optical response and colour of a metal", "method": {"name": "r²SCAN", "program": "dft", "known_error": "In our tests on 21 metals, its reflectance near 633 nm missed the measured one by 4 percentage points in the median, but by 19 to 28 in copper, TiN and AuAl₂, and in an earlier test by 38 in VN."}, "notes": ["The spectrum is that of independent particles, without local fields or spin–orbit coupling. The free electrons' damping isn't calculated, but taken as 0.1 eV. The transitions between bands are smeared by 0.1 eV, and their lifetimes, which would smooth peaks and dips, are left out.", "A reflectance is a flat surface's at normal incidence, and the colour is that of its mirror reflection in daylight. They and ε are means over polarisations. The film is free-standing and has that mean ε, and the sunlight is AM1.5G. The sphere is far smaller than the wavelength, and a value for a range is a mean over photon energy.", "r²SCAN puts the filled d bands of Cu too high, so any transitions from them begin too low, in a true metal by some tenths of an eV.", "The lowest plasmon is taken as the first energy at which ε₁ rises through zero with an ε₂ under 2, or under 5 if that zero is sharp. The strongest peak of energy loss can lie far higher. Over 8 eV ε₁ often grazes zero, so the plasmon can be many eV wide, and another zero could have counted. Its energy hasn't been tested against measurement."], "values": {"unscreened_plasma_energy_of_free_electrons_eV": 5.58, "least_unscreened_plasma_energy_over_polarisations_eV": 5.3, "polarisation_of_plasmon_and_onset": "along c", "lowest_plasmon_eV": 14.91, "interband_onset_eV": null, "reflectance_percent": {"450 nm": 56, "550 nm": 61, "633 nm": 66, "650 nm": 67}, "permittivity_at_633_nm": {"ε1": -11, "ε2": 15}, "interband_ε2": {"0.5 eV": 86, "0.75 eV": 73, "1 eV": 46, "1.25 eV": 30, "1.5 eV": 23, "2 eV": 15, "3 eV": 9.8, "5 eV": 5.5}, "plasmonic_quality_−ε1/ε2_at_633_nm": 0.69, "colour_CIELAB": {"L*": 83, "a*": 1, "b*": 6, "C*": 6}, "sunlight_absorbed_by_an_opaque_piece_percent": 30, "daylight_through_a_10_nm_film_percent": 28, "width_of_hyperbolic_range_eV": 0.0, "absorption_of_a_small_sphere_in_water_um2_per_um3": {"400 to 700 nm": 20, "700 to 1350 nm": 3.5}, "mean_interband_ε2_from_800_to_2500_nm": 50}, "structure": {"cell": {"a": 5.261, "b": 10.501, "c": 3.682}, "sites": [["Pt", "4g", 0.2294, 0.3807, 0], ["Cu", "2b", 0, 0, 0.5], ["Cu", "4g", 0.2277, 0.131, 0], ["Cu", "4h", 0.0204, 0.7507, 0.5], ["Al", "2d", 0, 0.5, 0.5]], "relaxed_in": "r²SCAN", "starting_structure": "a calculated one from the Alexandria database"}, "ground_state": {"method": "r²SCAN", "program": "dft", "energy_above_hull_meV_per_atom": 9, "magnetic_order": "none"}, "notes_on_the_results": {"notes": ["The free electrons' plasma energy is 5.58 eV (5.3 along a, 5.4 along b and 6.0 along c). The plasmon is given for light polarised along c, where the crystal conducts best. That polarisation's ε₁ first rises through zero at 4.99 eV, but with an ε₂ of 5.4 that is too damped to count as a plasmon. The lowest zero that is sharp, or has little loss, is the plasmon at 14.91 eV.", "For light polarised along c, the ε₂ of the transitions between bands is already over 1 at 0.3 eV, the lowest energy that is looked at, so no onset is given. A clear window, in which it stays under 1 just above the plasmon, is looked for only where the plasmon lies under 5 eV.", "At 633 nm, depending on the polarisation, it reflects 65% along a, 66% along b and 68% along c, a contrast of 4 points by the unrounded values.", "The absorption of a small sphere of it in water has no strong, clear peak between 0.5 and 5 eV, but rises to 69 μm² per μm³ by 5 eV. The sphere's plasmon needs ε₁ near −3.5 and a small ε₂.", "From 5.00 eV to 5.52 eV, ε₁ is negative for one polarisation and positive for another, and that is the widest of several such stretches. But to count as hyperbolic it has to be larger in size than ε₂ in both, and no such range is 0.05 eV wide. Within that stretch it comes nearest at 5.32 eV, where ε is −0.09 + 5.6i along a, −0.29 + 5.5i along b and 0.30 + 5.6i along c."]}, "run_times": {"this_property": ["r²SCAN single point with independent-particle optics (16 atoms, 288 k-points, 144-point k-mesh for the optics, 221 bands, k·p interpolation between the k-points): 6.7 min on 4 vCPUs (Intel Xeon)."]}}